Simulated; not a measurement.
{"formula": "TlCuO", "space_group": "I-4m2", "property": "spin–orbit splittings at the band edges", "method": {"name": "r²SCAN with spin–orbit coupling", "program": "dft", "known_error": "In our tests on 11 semiconductors with no atom heavier than tellurium, r²SCAN's split-off energies were typically 5% under the measured ones (in Carrier and Wei, arXiv:cond-mat/0403409), while its gaps are usually too narrow, and its spin splittings have had only one test against measurement (Sakano et al., arXiv:1205.3005)."}, "notes": ["The bands, and so the gap, were made self-consistent with spin–orbit coupling, with no atom moved.", "Coordinates of k are in the reciprocal axes of the conventional cell.", "The remaining notes are on the crystal's structure and ground state.", "r²SCAN binds monovalent Cu in oxides too weakly against divalent Cu and the metal, by about 0.1 eV for each Cu atom in our test against measurement. So it makes Cu₂O unstable against CuO and Cu, though the real one is stable.", "r²SCAN puts Cu's and Ag's filled d levels too high, so such a compound's gap is typically 0.8 to 1.5 eV too narrow, and can close.", "With spin–orbit coupling a gap in r²SCAN is usually too narrow, so it needn't be nearer the real one than the gap without."], "values": {"r²SCAN_gap_without_the_coupling_eV": 0.85, "r²SCAN_gap_with_the_coupling_eV": 0.71, "valence_top_at": "zone-boundary point k = (1, 0, 0)", "conduction_bottom_at": "zone-boundary point k = (0.5, 0.5, 0.5)", "valence_spin_splitting_meV": 0, "valence_spin_splitting_coefficient_α_eV_Å": "under 0.05", "conduction_spin_splitting_meV": 64}, "structure": {"cell": {"a": 8.64, "c": 6.106}, "sites": [["Tl", "8i", 0.2899, 0, 0.0022], ["Cu", "8g", 0.353, 0.353, 0], ["O", "8i", 0.2849, 0, 0.4039]], "relaxed_in": "r²SCAN", "starting_structure": "a calculated one, made by putting other elements into a structure from the Materials Project or the Crystallography Open Database and relaxing it with the learned potential PET-OMat"}, "ground_state": {"method": "r²SCAN", "program": "dft", "energy_above_hull_meV_per_atom": 16, "magnetic_order": "none"}, "notes_on_the_results": {"notes": ["Without the coupling, neither edge is a threefold level that lies clear of the other bands, so no split-off energy is given.", "Spins at the valence edge: the band's two branches lie within 1 meV of each other. Near the zone-boundary point k = (1, 0, 0) they have no splitting that is linear in k, or one with a coefficient under 0.05 eV Å. The fit gives about 0.005, which is too small to be resolved here.", "Spins at the conduction edge: the band's two branches lie 64 meV apart, with their spins along [0 0 1]. The edge is a valley away from the k-points at which time reversal makes them meet, so it has no linear coefficient."]}, "run_times": {"this_property": ["r²SCAN+SOC single point with band energies (12 atoms, 96 k-points, with a search for the band edges over many further k-points): 42 s on 16 vCPUs (Intel Xeon)."]}}